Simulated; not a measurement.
{"formula": "CsAgRu2O8", "space_group": "R-3", "property": "electric field gradients and quadrupole couplings", "method": {"name": "r²SCAN", "program": "dft", "known_error": "In our tests on 74 crystals, none a known magnet or with a U, 83 quadrupole couplings lay typically 10% from the measured ones, but small ones can be far off, and in four salts with nearly degenerate d orbitals Fe's Mössbauer splittings were mostly 1.6 to 3 times too large."}, "notes": ["The gradients are for atoms at rest. Vzz is the tensor's principal value of largest size. A coupling is the size of eQVzz/h, for the isotope's tabulated quadrupole moment Q (Stone, IAEA, INDC(NDS)-0833, 2021). A site's number counts its element's sites in the structure's order.", "The gradients are those of the magnetic state, whose order, uneven filling of the orbitals or slight distortion can give a site a gradient or an asymmetry that the structure's symmetry forbids. Where it makes a site's atoms differ, the largest is given. An NQR line leaves out the hyperfine field of that order, which would split it.", "The remaining notes are on the crystal's structure and ground state.", "Without a U, r²SCAN can turn an insulating oxide or halide with moments into a metal.", "r²SCAN can give a metal moments that are too large, or that the real one lacks, and can choose the wrong order."], "caution": "Some of these results are doubtful; see the notes after them.", "values": {"sites": {"Cs": {"Vzz_1e21_V_per_m2": 3.13, "asymmetry": 0.0, "isotope": "133Cs", "quadrupole_coupling_size_MHz": 0.26, "highest_NQR_line_MHz": 0.056}, "Ag": {"Vzz_1e21_V_per_m2": 0.64, "asymmetry": 0.0}, "Ru": {"Vzz_1e21_V_per_m2": 4.02, "asymmetry": 0.0, "isotope": "101Ru", "quadrupole_coupling_size_MHz": 44.8, "highest_NQR_line_MHz": 13.4}, "O1": {"Vzz_1e21_V_per_m2": 7.6, "asymmetry": 0.0, "Vzz_axis": "along c (towards a neighbouring Ru)", "isotope": "17O", "quadrupole_coupling_size_MHz": 4.7, "highest_NQR_line_MHz": 1.41}, "O2": {"Vzz_1e21_V_per_m2": 7.67, "asymmetry": 0.49, "Vzz_axis": "towards a neighbouring Ru", "isotope": "17O", "quadrupole_coupling_size_MHz": 4.75, "highest_NQR_line_MHz": 1.37}}}, "structure": {"cell": {"a": 5.435, "c": 24.863}, "sites": [["Cs", "3a", 0, 0, 0], ["Ag", "3b", 0, 0, 0.5], ["Ru", "6c", 0, 0, 0.2409], ["O", "6c", 0, 0, 0.3104], ["O", "18f", -0.0009, 0.3028, 0.2187]], "relaxed_in": "r²SCAN", "starting_structure": "a calculated one from the Alexandria database"}, "ground_state": {"method": "r²SCAN", "program": "dft", "energy_above_hull_meV_per_atom": 32, "magnetic_order": "ferromagnetic", "kind_of_order_is_decided_in_this_method": false}, "notes_on_the_results": {"notes": ["By Löwdin's projections, O1's p orbital along the axis of Vzz holds 1.41 electrons, and the two across it 1.62 each on average; O2's p orbital along the axis of Vzz holds 1.43 electrons, and the two across it 1.64 each on average. These counts move charge from anions to cations, so they compare only between sites with like neighbours, and to about 0.03 electron. In our tests such counts followed large changes of a gradient, but not always those of about 10%.", "At Cs, Ag and Ru, a coarser mesh of k-points may change the gradient by up to a quarter, or by 0.04 × 10²¹ V/m² where it is small.", "The remaining notes are on the crystal's structure and ground state.", "The magnetic order is undecided, since the lowest states are too close to rank with confidence.", "The Ru ions lie on a symmetry axis and, by a rough count from the net moment, may have their d level partly filled. Uniform strains that split it led to no clearly lower state, but no run started from a Jahn–Teller distortion that alternates from ion to ion. So r²SCAN could have missed a gap that needs such a distortion, or an order of the orbitals or charges.", "The ground state leaves out spin–orbit coupling, which is strong on Ru, and can change or remove the moments, and with them the order and any gap."]}, "run_times": {"this_property": ["r²SCAN single point with electric field gradients, 2 runs (12 atoms, spin-polarised): 29 s (500 k-points) and 33 s (864 k-points) on 16 vCPUs (Intel Xeon).", "r²SCAN single point (12 atoms, 500 k-points, spin-polarised): 32 s on 16 vCPUs (Intel Xeon).", "Together these used 25 vCPU-minutes."]}}